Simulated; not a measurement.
{"formula": "TiNiCu", "space_group": "I4mm", "property": "orbital make-up of the electronic states", "method": {"name": "r²SCAN, with Löwdin's projections of the states", "program": "our DFT code", "known_error": "In our tests on 61 crystals, our DFT code and VASP agreed within 0.05 eV on a centre and 1 point on a share nine times in ten, but another choice of orbitals often changes a share by 10 to 60% of itself, and typically moves a centre by 0.1 eV, or by 0.3 for an early metal's d and 0.7 for a metal's p."}, "notes": ["Our DFT code projects the states on free atoms' orbitals, made orthogonal by Löwdin's method, and our own script averages over energy, so counts and shares are approximate.", "A shell's centre is the mean energy of the middle 80% of its filled states, over all its element's atoms, and its marks are the means around their 10% and 90% points. Its count includes its share of the bonds, so a formally empty shell has one too.", "Energies are from the Fermi level, and states are counted down to −12 eV, or −17 for Ti 3d. A shell may have gaps between its marks, so its centre is a mean and needn't be a level. Weight in a distant band can pull a mark far out, and the centre too.", "Densities of states are of both spins, and are converged to about 5%, except beside narrow peaks and in dips. Those at the Fermi level are averaged over about 0.1 eV, so beside a steep edge they take in its tail.", "The rest of the states lies in shells that aren't named, such as most elements' outer s, or in no orbital, as between the atoms. Most metals' empty p shells aren't projected on, so their neighbours' counts and shares take in part of that weight."], "values": {"filled_shells": {"Ti 3d": {"electrons_per_atom": 3.0, "centre_eV": -2.38, "lower_mark_eV": -4.6, "upper_mark_eV": -0.6}, "Ni 3d": {"electrons_per_atom": 8.8, "centre_eV": -2.16, "lower_mark_eV": -3.8, "upper_mark_eV": -1.2}, "Cu 3d": {"electrons_per_atom": 9.6, "centre_eV": -3.63, "lower_mark_eV": -4.5, "upper_mark_eV": -2.1}}, "states_at_the_fermi_level_per_eV_per_atom": 0.43, "mean_states_per_eV_per_atom_in_ranges_from_the_fermi_level": {"−1.5 to 0 eV": 0.74, "−0.3 to 0 eV": 0.39, "0 to 0.3 eV": 0.44, "0 to 1.5 eV": 0.89}, "shares_at_the_fermi_level_percent": {"Ti 3d": 48, "Ni 3d": 23, "Cu 3d": 3, "the rest": 25}, "states_at_the_fermi_level_per_eV_per_atom_of_its_element": {"Ti 3d": 0.62, "Ni 3d": 0.3, "Cu 3d": 0.043}}, "structure": {"cell": {"a": 3.102, "c": 7.871}, "sites": [["Ti", "2a", 0, 0, 0], ["Ni", "2a", 0, 0, 0.3427], ["Cu", "2a", 0, 0, 0.6754]], "relaxed_in": "r²SCAN", "starting_structure": "a calculated one from the Materials Project"}, "ground_state": {"method": "r²SCAN", "program": "our DFT code", "energy_above_hull_meV_per_atom": 0, "magnetic_order": "none"}, "notes_on_the_results": {"notes": ["Within 1.5 eV of the Fermi level the density of states, per eV and atom and averaged over about 0.1 eV, is highest (2.06) at +1.40 eV. Within 1.5 eV of the Fermi level it is lowest (0.35) at −0.40 eV."]}, "run_times": {"this_property": ["Our DFT code, r²SCAN single point with density of states (3 atoms, 12×12×12 k-mesh, 23×23×23 k-mesh for the density of states): 38 s on 4 vCPUs (AMD EPYC)."]}}